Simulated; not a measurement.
{"formula": "Fe2O(SO4)2", "space_group": "C2/m", "property": "band gap and magnetic moments under pressure", "method": {"name": "r²SCAN+U (U = 2.5 eV on Fe), from cells of slightly less and more volume with the shape and atoms relaxed, at 0 K", "program": "dft", "known_error": "In our tests of r²SCAN on nine mostly stiff crystals without moments, the gap's dE/d ln V was on average 1.0 eV from the measured one and its dE/dP 7 meV per GPa, though a soft crystal's error per GPa can be many times that, and those tests say nothing of a magnet's slopes."}, "notes": ["The remaining notes are on the crystal's structure and ground state.", "In our tests on oxides, the gap in r²SCAN with a U missed measured ones by 0.5 eV on average, and was about as often too wide as too narrow.", "r²SCAN+U can choose the wrong magnetic order, or give one to a crystal that really has none."], "caution": "Some of these results are doubtful; see the notes after them.", "structure": {"cell": {"a": 12.9, "b": 6.359, "c": 10.021, "beta": 130.92}, "sites": [["Fe", "4i", 0.0517, 0, 0.4056], ["Fe", "4i", 0.3009, 0, 0.8549], ["S", "4i", 0.1644, 0, 0.0314], ["S", "4i", 0.3922, 0, 0.6267], ["O", "4i", 0.0328, 0, 0.8499], ["O", "4i", 0.124, 0, 0.6474], ["O", "4i", 0.2423, 0, 0.4844], ["O", "4i", 0.2804, 0, 0.0326], ["O", "4i", 0.4271, 0, 0.8023], ["O", "8j", 0.047, 0.3155, 0.3865], ["O", "8j", 0.1745, 0.1864, 0.1262]], "relaxed_in": "r²SCAN+U (U = 2.5 eV on Fe)", "starting_structure": "a calculated one from the Materials Cloud three-dimensional crystals database, as copied in the data set Massive Atomic Diversity"}, "values": {"gap_slope_with_pressure_meV_per_GPa": null, "gap_slope_with_log_volume_eV": null, "least_direct_gap_slope_with_log_volume_eV": null, "log_moment_slope_with_log_volume": 0.05, "hydrostatic_bulk_modulus_GPa": 37.6}, "ground_state": {"method": "r²SCAN+U", "program": "dft", "energy_above_hull_meV_per_atom": 5, "band_gap_eV": 2.8, "magnetic_order": "antiferromagnetic"}, "notes_on_the_results": {"notes": ["With 2% less and more volume (steps of 0.02 in ln V), and the shape and atoms relaxed, in the same magnetic order, the pressure changes by +0.70 and −0.81 GPa, which is a bulk modulus of 37.6 GPa. Each 1% of volume changes a by 0.25%, b by −0.08% and c by 0.40%, and the angles too.", "The r²SCAN+U gap changes by −37 meV when squeezed and by −10 meV when stretched. Those make no single slope. The squeezed side alone gives a dE/d ln V of 1.87 eV and the stretched side −0.52, and neither counts as a result.", "The least direct gap changes by −36 meV when squeezed and by +9 meV when stretched. Those make no single slope. The squeezed side alone gives a dE/d ln V of 1.80 eV and the stretched side 0.43, and neither counts as a result.", "The integral of the spin density's size, which is 0.71 μB per atom, changes by −0.09% when squeezed and by +0.09% when stretched, so d ln m/d ln V is 0.05."]}, "run_times": {"this_property": ["r²SCAN+U relaxation in a fixed cell, 11 runs (52 atoms, 72 k-points, spin-polarised): from 2.9 min (4 steps) to 4.4 min (6 steps) on 16 vCPUs (AMD EPYC), summing to 43 min.", "r²SCAN+U single point with band energies, 3 runs (52 atoms, 72 k-points, spin-polarised): from 83 s (bands at 51 k-points) to 1.9 min (bands at 62 k-points) on 16 vCPUs (AMD EPYC), summing to 4.8 min.", "Together these used 13 vCPU-hours."]}}